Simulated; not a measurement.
{"formula": "CrVMoO7", "space_group": "P-1", "property": "lattice thermal conductivity", "of": {"temperature_K": 600}, "method": {"name": "the phonons' Boltzmann equation with three-phonon, four-phonon and isotope scattering but none by spins, and wave-like tunnelling between branches, on forces from r²SCAN+U", "program": "The DFT code, and phono3py 4.13, with our own scripts for the force constants, the four-phonon rates and the isotopes' scattering", "known_error": "In our test of r²SCAN near 300 K on 7 crystals with such strongly damped phonons, it was typically a factor of 1.4 from the measured value, and mostly too low. None of those was a metal or a magnet, or held hydrogen. Our first tests had four-phonon rates from the quartic constants alone. With this record's method, on r²SCAN's or r²SCAN+rVV10's forces from the DFT code, 68 crystals' conductivities near 300 K lay a median of 12% above their measured values, and missed them by a factor of 1.3 on average. Most of those have no molecular ion."}, "notes": ["The conductivity is a mean over directions, for the perfect lattice as it is at 0 K, whether or not that survives to this temperature.", "The force constants were fitted to the forces in 70 randomly displaced supercells, with Born charges found by perturbation theory with PBEsol+U, on the crystal as relaxed in that, with a U of 2.8 eV on Cr, 4.38 eV on Mo and 2.4 eV on V.", "The forces are those of the antiferromagnetic state that was calculated, at 0 K. Heat that the spins carry is left out, and so is their scattering of phonons. That scattering would lower the lattice's part, above all where the spins are disordered. In our test at 300 K, MnF₂, MnO and MnTe, and NiO and Fe₂O₃ with a U, came out at 0.7 to 1.4 times their measured conductivities, but Cr₂O₃ at 3.4 times.", "The strongest bonds set the cubic forces' share, which says little of a loosely held atom.", "The carriers' medians are weighted by the heat that each mode carries, and that of the free path needn't be the product of the other two. These medians follow whichever modes still carry the heat, so more scattering can raise them.", "Branches are counted from the lowest at each wavevector.", "The phonons' mesh has 315 wavevectors, and a listed mode's share of the heat is that of all its equivalent wavevectors together. The modes nearest Γ also stand for the longer waves that the mesh misses, so their shares, and those of the lowest frequencies, depend on the mesh. The four-phonon rates are sampled at random, so the lifetime and share of a mode that is scattered mostly that way can be far off.", "Tunnelling between branches is in the conductivity, and is left out of the shares of the heat and of the medians.", "The grains' walls are taken to scatter every phonon. The values by axis within one grain have the bulk crystal's tunnelling.", "An element's sites are numbered in the order in which the structure lists them.", "The heat capacity and the diffusivity too are the vibrations' alone.", "Wavevectors q are in the reciprocal axes of the conventional cell.", "The remaining notes are on the crystal's structure and ground state.", "In our tests on oxides, the gap in r²SCAN with a U missed measured ones by 0.5 eV on average, and was about as often too wide as too narrow.", "r²SCAN+U can choose the wrong magnetic order, or give one to a crystal that really has none."], "caution": "Some of these results are doubtful; see the notes after them.", "values": {"conductivity_W_per_m_K": 1.9, "conductivity_by_axis_W_per_m_K": {"a": 2.4, "b": 1.6, "c": 1.8}, "principal_conductivities_W_per_m_K": [1.6, 1.8, 2.5], "isotopically_pure_conductivity_W_per_m_K": 1.9, "conductivity_in_100_nm_grains_W_per_m_K": 1.8, "conductivity_by_axis_within_one_100_nm_grain_W_per_m_K": {"a": 2.2, "b": 1.4, "c": 1.8}, "frequency_below_which_heat_is_carried_in_100_nm_grains_cm-1": {"50%": 95, "90%": 418}, "percent_of_heat_by_the_lowest_three_branches_in_100_nm_grains": 44, "lattice_thermal_diffusivity_mm2_per_s": 0.73, "isochoric_heat_capacity_MJ_per_m3_K": 2.66, "heat_carriers": {"median_free_path_nm": 2.7, "median_speed_km_per_s": 2.4, "median_lifetime_ps": 1.3, "percent_of_heat_capacity_that_carries_half_the_heat": 2.6}, "frequency_below_which_heat_is_carried_cm-1": {"50%": 78, "90%": 368}, "percent_of_heat_by_frequency_cm-1": {"0 to 100": 56, "100 to 200": 20, "200 to 300": 10, "300 to 400": 5, "400 to 500": 1, "500 to 600": 1, "600 to 700": 0, "700 to 800": 2, "800 to 900": 3, "over 900": 3}, "percent_of_heat_by_branch": {"1": 17, "2": 21, "3": 11, "4": 2, "5": 3, "6": 3, "7 to 60": 43}, "modes_that_carry_the_most_heat": [{"branch": 1, "at": "q = (1/9, 0, 0)", "equivalent_wavevectors": 2, "frequency_cm-1": 18, "speed_km_per_s": 3.0, "lifetime_ps": 29, "percent_of_heat": 3.0}, {"branch": 3, "at": "q = (1/9, 0, 0)", "equivalent_wavevectors": 2, "frequency_cm-1": 42, "speed_km_per_s": 5.9, "lifetime_ps": 4.8, "percent_of_heat": 1.9}, {"branch": 3, "at": "q = (0, 1/7, 0)", "equivalent_wavevectors": 2, "frequency_cm-1": 44, "speed_km_per_s": 4.8, "lifetime_ps": 6.5, "percent_of_heat": 1.8}, {"branch": 2, "at": "q = (0, 1/7, 0)", "equivalent_wavevectors": 2, "frequency_cm-1": 21, "speed_km_per_s": 2.9, "lifetime_ps": 16, "percent_of_heat": 1.6}, {"branch": 2, "at": "q = (1/9, 1/7, 0)", "equivalent_wavevectors": 2, "frequency_cm-1": 34, "speed_km_per_s": 3.4, "lifetime_ps": 12, "percent_of_heat": 1.6}, {"branch": 3, "at": "q = (0, 0, 1/5)", "equivalent_wavevectors": 2, "frequency_cm-1": 58, "speed_km_per_s": 6.1, "lifetime_ps": 2.7, "percent_of_heat": 1.5}, {"branch": 2, "at": "q = (0, 1/7, 1/5)", "equivalent_wavevectors": 2, "frequency_cm-1": 41, "speed_km_per_s": 3.5, "lifetime_ps": 9.7, "percent_of_heat": 1.5}, {"branch": 2, "at": "q = (1/9, 0, −1/5)", "equivalent_wavevectors": 2, "frequency_cm-1": 34, "speed_km_per_s": 3.1, "lifetime_ps": 8.5, "percent_of_heat": 1.0}], "heat_capacity_weighted_anharmonic_linewidth_percent_of_frequency": 4.1, "cubic_forces_at_classical_thermal_displacements_percent_of_harmonic": 20, "four_phonon_percent_of_heat_carrying_phonons_scattering": 18, "tunnelling_percent_of_conductivity": 31}, "structure": {"cell": {"a": 5.523, "b": 6.608, "c": 7.867, "alpha": 83.85, "beta": 90.49, "gamma": 78.26}, "sites": [["Cr", "2i", 0.1733, 0.3124, 0.0951], ["V", "2i", 0.3112, 0.7605, 0.164], ["Mo", "2i", 0.2874, 0.7898, 0.6091], ["O", "2i", 0.0591, 0.6822, 0.7181], ["O", "2i", 0.108, 0.6235, 0.0745], ["O", "2i", 0.2062, 0.0123, 0.1119], ["O", "2i", 0.2091, 0.0538, 0.5973], ["O", "2i", 0.3366, 0.7034, 0.3926], ["O", "2i", 0.4105, 0.3092, 0.9149], ["O", "2i", 0.437, 0.2911, 0.2649]], "relaxed_in": "r²SCAN+U (U = 1 eV on Cr, 1 eV on V and 2.7 eV on Mo)", "starting_structure": "a measured one from the Crystallography Open Database"}, "ground_state": {"method": "r²SCAN+U", "program": "dft", "energy_above_hull_meV_per_atom": 5, "magnetic_order": "antiferromagnetic"}, "notes_on_the_results": {"notes": ["The isotopes' scattering is by Tamura's formula, with each atom's density of modes from our own sum over 16,666 wavevectors, in place of phono3py's widths.", "The four-phonon rates are our own sum of the golden rule. Beside the quartic constants, their amplitude has the cubic ones in second order, which cancel much of the quartic term where stiff bonds swing.", "Resonances, which the three-phonon rates already count, are subtracted from the four-phonon ones, and a rate that then falls below zero is set to zero.", "The direction of the lowest principal value lies 8° from b.", "The mean conductivity may not be converged, since in the relaxation-time approximation it changes by 11% between a coarser mesh of phonons and this one.", "The conductivity would be 18% higher without four-phonon scattering, and 1% lower in the relaxation-time approximation.", "Our own correction for the longest sound waves, which phono3py's mesh samples poorly, gives 8% of the conductivity.", "Tunnelling isn't calculated again for the mean values without four-phonon scattering, with one isotope of each element and in grains, but is held at 0.61 W/(m K).", "By the fitted force constants, the lowest optical mode at Γ is 63 cm⁻¹, with 47% of its kinetic energy on O (15% on O1 and 14% on O7) and 46% on Mo; and the lowest mode of the waves that double the cell, at q = (0, 0, 1/2), is 31 cm⁻¹, with 39% of its kinetic energy on O, 29% on Mo, 16% on Cr and 16% on V. Under 40 cm⁻¹ the fit can be off by tens of cm⁻¹, and can hide a weak instability.", "At 600 K its phonons are strongly damped. Heat then also shifts their frequencies, which is left out, and can change the value by a third or more.", "A separate calculation of its harmonic spectrum, by frozen waves, found no imaginary mode at its own wavevectors."]}, "run_times": {"this_property": ["Drawing of randomly displaced supercells: 7 s on 4 vCPUs (Intel Xeon).", "r²SCAN+U single point, 48 runs (spin-polarised): from 27 s (200 atoms, 1 k-point) to 3.0 min (200 atoms, 4 k-points) on 16 vCPUs, summing to 58 min.", "r²SCAN+U single point, 23 runs (spin-polarised): from 40 s (120 atoms, 1 k-point) to 5.0 min (160 atoms, 2 k-points) on 4 vCPUs, summing to 52 min.", "r²SCAN+U single point, 3 runs (spin-polarised): from 5 s (200 atoms, 2 k-points) to 6 s (200 atoms, 4 k-points) on one H100 GPU, summing to 15 s.", "PBEsol+U single point, 2 runs (40 atoms, spin-polarised): 15 s (24 k-points) and 35 s (80 k-points) on 16 vCPUs (AMD EPYC).", "PBEsol+U relaxation (40 atoms, 24 k-points, spin-polarised, 6 steps): 24 s on 16 vCPUs (AMD EPYC).", "PBEsol+U single point with band energies, 3 runs (40 atoms, 80 k-points, spin-polarised): from 49 s (bands at 39 k-points) to 78 s (bands at 85 k-points) on 16 vCPUs (AMD EPYC), summing to 2.9 min.", "PBEsol+U DFPT permittivity and Born charges with their ground state (40 atoms, 36 k-points, 4×4×4 k-mesh for the field's response in a reduced basis, spin-polarised): 5.8 min on 32 vCPUs (AMD EPYC).", "phono3py and our own script, phonon Boltzmann transport with three-phonon scattering and randomly sampled four-phonon processes, after a fit of force constants to given forces (20 atoms, 315 three-phonon q-points): 17 min on 16 vCPUs (AMD EPYC).", "Together these used 28 vCPU-hours and 15 s of an H100."]}}